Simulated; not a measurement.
{"formula": "SrF2", "space_group": "Fm-3m", "property": "an insulator's gap by GW with its levels iterated, and r²SCAN's screening held", "method": {"name": "evGW₀, starting from the crystal as relaxed in r²SCAN", "program": "VASP 6.6.1; our DFT code", "as_run": ["evGW₀, by VASP on top of our DFT code's G₀W₀, on the structure that r²SCAN relaxed in our DFT code, without spin–orbit coupling or phonons. The levels in G are iterated, while the orbitals and the screening stay r²SCAN's."], "by_quantity": ["band gap, least direct gap: evGW₀"], "in_general": "The quasiparticle levels are put back into the Green's function until they reproduce themselves, while the orbitals and the screening stay r²SCAN's. That suits s and p semiconductors, and fails where r²SCAN's bands are poor. Spin–orbit coupling and phonons are left out. On nine simple solids it missed measured gaps, with phonons' effect removed, by 0.1 eV on average and 0.4 at worst. Our DFT code calculates the first step and VASP the further cycles. Our own scripts extrapolate the first step in plane waves and k-points, add the cycles' change, and interpolate onto denser bands."}, "notes": ["evGW₀, by VASP on top of our DFT code's G₀W₀, on the structure that r²SCAN relaxed in our DFT code, without spin–orbit coupling or phonons. The levels in G are iterated, while the orbitals and the screening stay r²SCAN's.", "Convergence: the first step is our DFT code's, extrapolated in its k-mesh and basis. What the cycles add to it is VASP's, on 64 k-points with the screening cut off at 100 eV. The numerical error is about ±0.11 eV, its largest part from the first step's extrapolations."], "structure": {"cell": {"a": 5.791}, "sites": [["Sr", "4a", 0, 0, 0], ["F", "8c", 0.25, 0.25, 0.25]], "relaxed_in": "r²SCAN", "starting_structure": "a measured one from the Crystallography Open Database"}, "values": {"band_gap_by_evGW₀_in_eV": 11.59, "least_direct_gap_by_evGW₀_in_eV": 11.71}, "notes_on_the_results": {"notes": ["Band gap by evGW₀: 11.59 eV, indirect, from X to Γ. The least direct gap is 11.71 eV, at Γ.", "Between the two edge states r²SCAN gives a gap of 7.60 eV, one step of GW from it gives 11.08 and evGW₀ gives 11.59.", "One step keeps only the share Z of the correction, 0.81 at the top and 0.90 at the bottom, and iterating the levels restores part of the rest."], "on_the_method": {"caveats": ["The numerical error is about ±0.11 eV, its largest part from the first step's extrapolations."], "uncertainty_of_the_calculation": {"band gap": "0.11 eV"}}}, "run_times": {"this_calculation": ["Our DFT code, G₀W₀@r²SCAN quasiparticle energies with their ground state, 6 runs (3 atoms): from 2 s (2×2×2 k-mesh, 122 bands, 100 eV screening cutoff) to 5.2 min (2×2×2 k-mesh, 1,632 bands, 600 eV screening cutoff) on 4 vCPUs (Intel Xeon), summing to 7.0 min."]}}